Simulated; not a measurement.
{"formula": "Y3In4", "space_group": "R-3", "property": "Bader charges", "method": {"name": "r²SCAN, with Bader's analysis of the density", "program": "our DFT code", "known_error": "In our tests on over 100 crystals, our DFT code's and VASP's mean charges of an element differed by 0.01 e in the median, and by about 0.3 e at most, in perchlorates, where our DFT code's match a calculation with all the electrons."}, "notes": ["Sites are numbered by element in the order of the structure's list, and are given only where an element's atoms differ by 0.05 e or more.", "A Bader charge is not an oxidation state: in a salt it's usually smaller, and in an alloy it also counts how the atoms share the space.", "Our own script averages the atoms' charges, and gives any maximum of the density on a bond between two like atoms of a non-metal or metalloid to those atoms.", "Electrons between the atoms, as in an electride, count as an atom's unless the density has a maximum there."], "values": {"mean_charges_e": {"Y": 1.46, "In": -1.09}, "charges_of_unlike_sites_e": {"In1": -1.26, "In2": -0.65, "In3": -1.14}, "mean_basin_volumes_Å3": {"Y": 18.2, "In": 32.2}}, "structure": {"cell": {"a": 14.089, "c": 6.397}, "sites": [["Y", "18f", 0.0478, 0.215, 0.2294], ["In", "3a", 0, 0, 0], ["In", "3b", 0, 0, 0.5], ["In", "18f", 0.0564, 0.2651, 0.707]], "relaxed_in": "r²SCAN", "starting_structure": "a calculated one from the Alexandria database"}, "ground_state": {"method": "r²SCAN", "program": "our DFT code", "energy_above_hull_meV_per_atom": 37, "magnetic_order": "none"}, "run_times": {"this_property": ["Our DFT code, r²SCAN single point with Bader charges (14 atoms, 288 k-points): 14 s on 16 vCPUs (AMD EPYC)."]}}